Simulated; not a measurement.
{"material": "Ba₀.₅Sr₀.₅Zr₀.₅Ge₀.₅O₃/Sr₀.₅Pb₀.₅HfO₃ on Sr₀.₅Pb₀.₅HfO₃(001)", "family": "junctions of perovskite oxides", "design": {"substrate": "Sr0.5Pb0.5HfO3", "face": "001", "first": "Ba0.5Sr0.5Zr0.5Ge0.5O3", "second": "Sr0.5Pb0.5HfO3"}, "junction": "Ba₀.₅Sr₀.₅Zr₀.₅Ge₀.₅O₃/Sr₀.₅Pb₀.₅HfO₃ on Sr₀.₅Pb₀.₅HfO₃(001)", "structure": "perovskite", "substrate": "Sr₀.₅Pb₀.₅HfO₃", "face": "(001)", "method": {"program": "dft", "version": "0.2.0 for most permittivities and relaxations of superlattices", "settings": "PAW at 520 eV. Each layer is relaxed in r²SCAN as a strained bulk crystal. Its band edges are those of a dielectric-dependent hybrid, which is PBE0 with its share of exact exchange set once to the inverse of the layer's electronic permittivity in r²SCAN. r²SCAN adds the shifts from a finer k-mesh and from spin–orbit coupling. The potentials at the atoms of an r²SCAN superlattice line up the two layers, whose middles are held while the interfaces relax, and the barriers are the mean of its two interfaces'."}, "check_against_measurements": {"summary": "The barrier for holes was compared with five measured junctions (Schafranek et al., 2011; Treske et al., 2015; Baniecki et al., 2017; Kim et al., 2019; Hoffmann et al., 2026), which are too few for a verdict. Two of the five are photoemission values that their authors think 0.3 and 0.4 eV too small, and two more junctions were left out since laboratories disagree. Its mean error was 0.58 eV in a value, more than the measured values' mean size of 0.34 eV, and 0.43 eV in a change between two junctions, which beats predicting no change (0.73 eV) only through one of the five. Two barriers calculated as 1.1 eV were measured as 0.16 and 0.30 eV, and one calculated as −0.54 eV as 0.15 eV. HSE06, which hadn't been chosen beforehand, did better on the same five, with 0.37 eV in a value and 0.16 eV in a change. The barrier for electrons did worse than predicting no change, with a mean error of 1.2 eV on six junctions, whose values were derived from valence offsets and gaps, or from tunnelling fits that their authors call underestimates (Kim et al., 2017 and 2019; Cho et al., 2021). Alloys and the gaps are unchecked.", "properties": {"barrier for holes": {"bar": "missed, with too few cases, an error in a change of 0.43 eV, against a bar of 0.35 and 0.73 for predicting no change, and an error in a value of 0.58 eV, against a bar of 0.17", "least_change_taken_as_resolved": "0.75 eV"}}, "failed": {"barrier for electrons": "an error in a change of 0.83 eV, against a bar of 0.13 and 0.27 for predicting no change"}}, "warnings": "An alloy is one small ordered cell, the interfaces are undoped, and the atoms don't vibrate. Whether a layer could be grown, or would relax its strain, separate or take another structure, is untested. Each bulk layer keeps a centre of inversion, so a ferroelectric is calculated unpolarised. The superlattice's free planes can polarise. In five junctions with a titanate, barring their moves in the plane changed the r²SCAN line-up by up to 0.05 eV. Relaxed in the DFT code's r²SCAN, eleven alloys' lattice constants lay from 0.1% below to 0.8% above the interpolated ones, so an alloy's strains can be out by that much. Two B cations in equal amounts are in rock-salt order, whose gap may be far from a random alloy's. The layers share an AO plane at one interface and a BO₂ plane at the other, and the barriers are the mean of the two. Those planes leave no charge even where the cations' valences differ, so any electron gas is left out.", "definitions": "The barrier for electrons is the second layer's conduction edge less the first's, and that for holes is the first's valence edge less the second's. Of the four methods, the last is the result, and the only one that the check against measurements speaks of. The substrate only sets the lattice in the plane. Strain is positive under tension, against a lattice that in an alloy is interpolated linearly between calculated ones.", "barriers_from_the_first_layer_into_the_second_eV": {"r²SCAN": {"electrons": 0.021, "holes": -0.517}, "HSE06": {"electrons": -0.127, "holes": -0.847}, "dielectric-dependent hybrid": {"electrons": -0.204, "holes": -0.969}, "that hybrid with spin–orbit coupling": {"electrons": -0.778, "holes": -0.971}}, "calculated_alignment": "straddling (type I)", "layers": [{"material": "Ba₀.₅Sr₀.₅Zr₀.₅Ge₀.₅O₃", "is_an_ordered_model_of_an_alloy": true, "strains_along_the_cell_vectors_in_the_plane_percent": [2.24, 2.24], "principal_strains_in_the_plane_percent": [2.24, 2.24], "strain_along_the_growth_percent": -1.78, "mean_bonds_A": {"Zr–O": 2.108, "Ge–O": 1.937}, "mean_B_O_B_angles_degrees": {"in the plane": 178.1, "across the plane": 179.9}, "electronic_permittivity_r2scan": 4.31, "share_of_exact_exchange": 0.232, "orbitals_of_the_edges_r2scan": {"valence": {"O 2p": 0.999}, "conduction": {"O 2s": 0.125, "O 2p": 0.132, "Zr 5s": 0.008, "Zr 4d": 0.478, "Ge 4s": 0.254}}, "gap_eV": {"r²SCAN": 4.356, "HSE06": 5.449, "dielectric-dependent hybrid": 6.025, "that hybrid with spin–orbit coupling": 6.021}, "structure_before_relaxing_A": {"symbols": ["O", "O", "O", "O", "O", "O", "O", "O", "O", "O", "O", "O", "Zr", "Ge", "Ge", "Zr", "Ba", "Sr", "Ba", "Sr"], "cell": [[5.797, 0.0, 0.0], [0.0, 5.797, 0.0], [0.0, 0.0, 7.912139]], "positions": [[1.304325, 1.594175, -0.197818], [4.202825, 1.304325, 0.197818], [1.594175, 4.492675, -0.197818], [4.492675, 4.202825, 0.197818], [0.289829, 0.0, 1.978035], [2.608671, 2.8985, 1.978035], [1.304325, 1.594175, 4.153888], [4.202825, 1.304325, 3.758251], [1.594175, 4.492675, 4.153888], [4.492675, 4.202825, 3.758251], [-0.289829, 0.0, 5.934104], [3.188329, 2.8985, 5.934104], [0.0, 0.0, 0.0], [2.8985, 2.8985, 0.0], [0.0, 0.0, 3.956069], [2.8985, 2.8985, 3.956069], [2.8985, 0.0, 1.978035], [0.0, 2.8985, 1.978035], [2.8985, 0.0, 5.934104], [0.0, 2.8985, 5.934104]]}, "structure_after_relaxing_A": {"symbols": ["O", "O", "O", "O", "O", "O", "O", "O", "O", "O", "O", "O", "Zr", "Ge", "Ge", "Zr", "Ba", "Sr", "Ba", "Sr"], "cell": [[5.797, 0.0, 0.0], [0.0, 5.797, 0.0], [0.00013, 7.6e-05, 7.875595]], "positions": [[1.481581, 1.52891, 7.874714], [4.315787, 1.529066, 4.3e-05], [1.481343, 4.26801, 7.875552], [4.315549, 4.268166, 0.000881], [0.000592, 0.000816, 2.067351], [2.89771, 2.897973, 1.870441], [1.369514, 1.417311, 3.938668], [4.427455, 1.417115, 3.937818], [1.369675, 4.379961, 3.937777], [4.427616, 4.379765, 3.936927], [5.796538, -0.00074, 5.808244], [2.89942, 2.899104, 6.005154], [-0.0, 0.0, -0.0], [2.8985, 2.8985, -0.0], [6.5e-05, 3.8e-05, 3.937797], [2.898565, 2.898538, 3.937797], [2.898523, 2e-06, 1.968941], [0.000152, 2.898306, 1.968903], [2.898607, 7.5e-05, 5.906654], [-2.2e-05, 2.89877, 5.906692]]}}, {"material": "Sr₀.₅Pb₀.₅HfO₃", "is_an_ordered_model_of_an_alloy": true, "strains_along_the_cell_vectors_in_the_plane_percent": [0.0, 0.0], "principal_strains_in_the_plane_percent": [0.0, 0.0], "strain_along_the_growth_percent": -0.05, "mean_bonds_A": {"Hf–O": 2.086}, "mean_B_O_B_angles_degrees": {"in the plane": 158.7, "across the plane": 158.4}, "electronic_permittivity_r2scan": 4.86, "share_of_exact_exchange": 0.206, "orbitals_of_the_edges_r2scan": {"valence": {"O 2p": 0.768, "Pb 6s": 0.224}, "conduction": {"O 2s": 0.108, "O 2p": 0.122, "Hf 5s": 0.006, "Hf 6s": 0.013, "Hf 5d": 0.086, "Sr 5s": 0.081, "Pb 6p": 0.578}}, "gap_eV": {"r²SCAN": 3.861, "HSE06": 4.475, "dielectric-dependent hybrid": 4.852, "that hybrid with spin–orbit coupling": 4.271}, "structure_before_relaxing_A": {"symbols": ["O", "O", "O", "O", "O", "O", "O", "O", "O", "O", "O", "O", "Hf", "Hf", "Hf", "Hf", "Sr", "Pb", "Sr", "Pb"], "cell": [[5.797, 0.0, 0.0], [0.0, 5.797, 0.0], [0.0, 0.0, 8.198]], "positions": [[1.304325, 1.594175, -0.204955], [4.202825, 1.304325, 0.204955], [1.594175, 4.492675, -0.204955], [4.492675, 4.202825, 0.204955], [0.289843, 0.0, 2.0495], [2.608657, 2.8985, 2.0495], [1.304325, 1.594175, 4.303955], [4.202825, 1.304325, 3.894045], [1.594175, 4.492675, 4.303955], [4.492675, 4.202825, 3.894045], [-0.289843, 0.0, 6.1485], [3.188343, 2.8985, 6.1485], [0.0, 0.0, 0.0], [2.8985, 2.8985, 0.0], [0.0, 0.0, 4.099], [2.8985, 2.8985, 4.099], [2.8985, 0.0, 2.0495], [0.0, 2.8985, 2.0495], [2.8985, 0.0, 6.1485], [0.0, 2.8985, 6.1485]]}, "structure_after_relaxing_A": {"symbols": ["O", "O", "O", "O", "O", "O", "O", "O", "O", "O", "O", "O", "Hf", "Hf", "Hf", "Hf", "Sr", "Pb", "Sr", "Pb"], "cell": [[5.797, 0.0, 0.0], [0.0, 5.797, 0.0], [0.0, 0.0, 8.193781]], "positions": [[1.29535, 1.6045, 7.865291], [4.149808, 1.253161, 0.254018], [1.647192, 4.543839, 7.939763], [4.50165, 4.1925, 0.32849], [0.390704, 0.072312, 2.048445], [2.514724, 2.939363, 2.048445], [1.29535, 1.6045, 4.425381], [4.149808, 1.253161, 3.842872], [1.647192, 4.543839, 4.350909], [4.50165, 4.1925, 3.7684], [5.406296, -0.072312, 6.145336], [3.282276, 2.857637, 6.145336], [0.0, -0.0, 0.0], [2.8985, 2.8985, 0.0], [0.0, -0.0, 4.096891], [2.8985, 2.8985, 4.096891], [2.922827, -0.126492, 2.048445], [-0.047372, 2.822474, 2.048445], [2.874173, 0.126492, 6.145336], [0.047372, 2.974526, 6.145336]]}}], "superlattice": {"thicknesses_A": {"Ba₀.₅Sr₀.₅Zr₀.₅Ge₀.₅O₃": 21.7, "Sr₀.₅Pb₀.₅HfO₃": 26.6}, "atoms_held": [1, 3, 6, 8, 11, 14, 17, 20, 23, 26, 29, 31, 34, 36, 39, 42, 45, 48, 51, 53, 56, 59, 63, 66, 70, 73, 76, 79, 82, 85, 89, 92, 95, 98, 102, 105, 108, 111, 115, 118], "structure_before_relaxing_A": {"symbols": ["O", "O", "O", "O", "O", "O", "O", "O", "O", "O", "O", "O", "O", "O", "O", "O", "O", "O", "O", "O", "O", "O", "O", "O", "O", "O", "O", "O", "O", "O", "O", "O", "O", "Zr", "Zr", "Zr", "Ge", "Ge", "Ge", "Ge", "Ge", "Zr", "Zr", "Zr", "Ba", "Ba", "Ba", "Sr", "Sr", "Sr", "Ba", "Ba", "Sr", "Sr", "Sr", "O", "O", "O", "O", "O", "O", "O", "O", "O", "O", "O", "O", "O", "O", "O", "O", "O", "O", "O", "O", "O", "O", "O", "O", "O", "O", "O", "O", "O", "O", "O", "O", "O", "O", "O", "O", "O", "O", "O", "Hf", "Hf", "Hf", "Hf", "Hf", "Hf", "Hf", "Hf", "Hf", "Hf", "Hf", "Hf", "Hf", "Sr", "Sr", "Sr", "Pb", "Pb", "Pb", "Sr", "Sr", "Sr", "Sr", "Pb", "Pb", "Pb"], "cell": [[5.797, 0.0, 0.0], [0.0, 5.797, 0.0], [0.000357, 0.000209, 48.287674]], "positions": [[1.481808, 1.529043, 48.286794], [1.481581, 1.52891, 7.874714], [1.481711, 1.528986, 15.750309], [4.315917, 1.529142, 7.875638], [4.316047, 1.529218, 15.751233], [1.48157, 4.268143, 48.287632], [1.481343, 4.26801, 7.875552], [1.481473, 4.268086, 15.751147], [4.315679, 4.268242, 7.876476], [4.315809, 4.268318, 15.752071], [0.000592, 0.000816, 2.067351], [0.000722, 0.000892, 9.942946], [0.000852, 0.000968, 17.818541], [2.89771, 2.897973, 1.870441], [2.89784, 2.898049, 9.746036], [2.89797, 2.898125, 17.621631], [1.369514, 1.417311, 3.938668], [1.369644, 1.417387, 11.814263], [1.369774, 1.417463, 19.689858], [4.427455, 1.417115, 3.937818], [4.427585, 1.417191, 11.813413], [4.427715, 1.417267, 19.689008], [1.369675, 4.379961, 3.937777], [1.369805, 4.380037, 11.813372], [1.369935, 4.380113, 19.688967], [4.427616, 4.379765, 3.936927], [4.427746, 4.379841, 11.812522], [4.427876, 4.379917, 19.688117], [5.796538, 5.79626, 5.808244], [5.796668, 5.796336, 13.683839], [2.89942, 2.899104, 6.005154], [2.89955, 2.89918, 13.880749], [2.89968, 2.899256, 21.756344], [-0.0, -0.0, 0.0], [0.00013, 7.6e-05, 7.875595], [0.00026, 0.000152, 15.75119], [2.89863, 2.898576, 7.875595], [2.89876, 2.898652, 15.75119], [6.5e-05, 3.8e-05, 3.937797], [0.000195, 0.000114, 11.813392], [0.000325, 0.00019, 19.688987], [2.898565, 2.898538, 3.937797], [2.898695, 2.898614, 11.813392], [2.898825, 2.89869, 19.688987], [2.898523, 5.797002, 1.968941], [2.898653, 7.8e-05, 9.844536], [2.898783, 0.000154, 17.720131], [0.000152, 2.898306, 1.968903], [0.000282, 2.898382, 9.844498], [0.000412, 2.898458, 17.720093], [2.898607, 7.5e-05, 5.906654], [2.898737, 0.000151, 13.782249], [5.796978, 2.89877, 5.906692], [0.000108, 2.898846, 13.782287], [0.000238, 2.898922, 21.657882], [1.295708, 1.604709, 23.377841], [1.295708, 1.604709, 31.571622], [1.295708, 1.604709, 39.765403], [4.150166, 1.25337, 23.960349], [4.150166, 1.25337, 32.15413], [4.150166, 1.25337, 40.347911], [4.149808, 1.253161, 0.254018], [1.64755, 4.544048, 23.452313], [1.64755, 4.544048, 31.646094], [1.64755, 4.544048, 39.839875], [4.502007, 4.192709, 24.034821], [4.502007, 4.192709, 32.228602], [4.502007, 4.192709, 40.422383], [4.50165, 4.1925, 0.32849], [0.391061, 0.072521, 25.754776], [0.391061, 0.072521, 33.948557], [0.391061, 0.072521, 42.142338], [2.515082, 2.939572, 25.754776], [2.515082, 2.939572, 33.948557], [2.515082, 2.939572, 42.142338], [1.295708, 1.604709, 28.131712], [1.295708, 1.604709, 36.325493], [1.295708, 1.604709, 44.519274], [4.150166, 1.25337, 27.549203], [4.150166, 1.25337, 35.742984], [4.150166, 1.25337, 43.936765], [1.64755, 4.544048, 28.05724], [1.647549, 4.544048, 36.251021], [1.64755, 4.544048, 44.444802], [4.502007, 4.192709, 27.474731], [4.502007, 4.192709, 35.668512], [4.502007, 4.192709, 43.862293], [5.406654, 5.724897, 21.657886], [5.406654, 5.724897, 29.851667], [5.406654, 5.724897, 38.045448], [5.406654, 5.724897, 46.239229], [3.282634, 2.857846, 29.851667], [3.282634, 2.857846, 38.045448], [3.282633, 2.857846, 46.239229], [0.000357, 0.000209, 23.706331], [0.000357, 0.000209, 31.900112], [0.000357, 0.000209, 40.093893], [2.898857, 2.898709, 23.706331], [2.898858, 2.898709, 31.900112], [2.898858, 2.898709, 40.093893], [2.8985, 2.8985, -0.0], [0.000357, 0.000209, 27.803222], [0.000357, 0.000209, 35.997003], [0.000357, 0.000209, 44.190784], [2.898857, 2.898709, 27.803222], [2.898857, 2.898709, 35.997003], [2.898857, 2.898709, 44.190784], [2.923184, 5.670717, 25.754776], [2.923184, 5.670717, 33.948557], [2.923184, 5.670717, 42.142338], [5.749986, 2.822683, 25.754776], [5.749986, 2.822683, 33.948557], [5.749986, 2.822683, 42.142338], [2.87453, 0.126701, 21.657886], [2.87453, 0.126701, 29.851667], [2.87453, 0.126701, 38.045448], [2.87453, 0.126701, 46.239229], [0.047729, 2.974735, 29.851667], [0.047729, 2.974735, 38.045448], [0.047729, 2.974735, 46.239229]]}, "structure_after_relaxing_A": {"symbols": ["O", "O", "O", "O", "O", "O", "O", "O", "O", "O", "O", "O", "O", "O", "O", "O", "O", "O", "O", "O", "O", "O", "O", "O", "O", "O", "O", "O", "O", "O", "O", "O", "O", "Zr", "Zr", "Zr", "Ge", "Ge", "Ge", "Ge", "Ge", "Zr", "Zr", "Zr", "Ba", "Ba", "Ba", "Sr", "Sr", "Sr", "Ba", "Ba", "Sr", "Sr", "Sr", "O", "O", "O", "O", "O", "O", "O", "O", "O", "O", "O", "O", "O", "O", "O", "O", "O", "O", "O", "O", "O", "O", "O", "O", "O", "O", "O", "O", "O", "O", "O", "O", "O", "O", "O", "O", "O", "O", "O", "Hf", "Hf", "Hf", "Hf", "Hf", "Hf", "Hf", "Hf", "Hf", "Hf", "Hf", "Hf", "Hf", "Sr", "Sr", "Sr", "Pb", "Pb", "Pb", "Sr", "Sr", "Sr", "Sr", "Pb", "Pb", "Pb"], "cell": [[5.797, 0.0, 0.0], [0.0, 5.797, 0.0], [0.000357, 0.000209, 48.287674]], "positions": [[1.273994, 1.642368, 48.068474], [1.481581, 1.52891, 7.874714], [1.466469, 1.529785, 15.720614], [4.315917, 1.529142, 7.875638], [4.306607, 1.528835, 15.774647], [1.699984, 4.580448, 48.032699], [1.481343, 4.26801, 7.875552], [1.468417, 4.26869, 15.72644], [4.315679, 4.268242, 7.876476], [4.30726, 4.267173, 15.77948], [0.092581, 0.056594, 2.071172], [0.000722, 0.000892, 9.942946], [0.080814, 0.005487, 17.832991], [2.702438, 2.887569, 1.954419], [2.89784, 2.898049, 9.746036], [2.814079, 2.89077, 17.608351], [1.37803, 1.403324, 4.030808], [1.369644, 1.417387, 11.814263], [1.390397, 1.389366, 19.828388], [4.434434, 1.433163, 3.927044], [4.427585, 1.417191, 11.813413], [4.435188, 1.414479, 19.618445], [1.346916, 4.369933, 4.001795], [1.369805, 4.380037, 11.813372], [1.380604, 4.390332, 19.806034], [4.417843, 4.387444, 3.900792], [4.427746, 4.379841, 11.812522], [4.412878, 4.393362, 19.600251], [5.754095, 5.786079, 5.817616], [5.796668, 5.796336, 13.683839], [2.918725, 2.905299, 6.032897], [2.89955, 2.89918, 13.880749], [3.163547, 2.877661, 21.688026], [-0.018431, 0.010167, -0.052035], [0.00013, 7.6e-05, 7.875595], [0.001377, 0.001353, 15.758146], [2.89863, 2.898576, 7.875595], [2.880081, 2.898468, 15.747504], [0.014168, -0.002998, 3.945702], [0.000195, 0.000114, 11.813392], [-0.021173, 0.006447, 19.723515], [2.892382, 2.893687, 3.981006], [2.898695, 2.898614, 11.813392], [2.904129, 2.907817, 19.679938], [2.90134, 5.780095, 2.009671], [2.898653, 7.8e-05, 9.844536], [2.892271, 0.004495, 17.727646], [0.035483, 2.861414, 2.092577], [0.000282, 2.898382, 9.844498], [-0.012324, 2.901276, 17.693458], [2.90174, -0.001549, 5.925152], [2.898737, 0.000151, 13.782249], [5.795741, 2.899964, 5.942194], [0.000108, 2.898846, 13.782287], [-0.030147, 2.95181, 21.579005], [1.210331, 1.68405, 23.4362], [1.295708, 1.604709, 31.571622], [1.305551, 1.594414, 39.741842], [4.096609, 1.185411, 23.860476], [4.150166, 1.25337, 32.15413], [4.153271, 1.258612, 40.335209], [4.12414, 1.222436, 0.005973], [1.699854, 4.587607, 23.489757], [1.64755, 4.544048, 31.646094], [1.63782, 4.535875, 39.812642], [4.57318, 4.120712, 23.897633], [4.502007, 4.192709, 32.228602], [4.495765, 4.199192, 40.407034], [4.626738, 4.067642, 0.190245], [0.349751, 0.058767, 25.729519], [0.391061, 0.072521, 33.948557], [0.39985, 0.026905, 42.107401], [2.537456, 2.946033, 25.756969], [2.515082, 2.939572, 33.948557], [2.520217, 2.94303, 42.105076], [1.290209, 1.604817, 28.110622], [1.295708, 1.604709, 36.325493], [1.337268, 1.567237, 44.472369], [4.132399, 1.235306, 27.557193], [4.150166, 1.25337, 35.742984], [4.166444, 1.259043, 43.918508], [1.645427, 4.542124, 28.042812], [1.647549, 4.544048, 36.251021], [1.649711, 4.539508, 44.37556], [4.504483, 4.18543, 27.477226], [4.502007, 4.192709, 35.668512], [4.504299, 4.19539, 43.814412], [5.582003, 5.744936, 21.590814], [5.411748, 5.717231, 29.846687], [5.406654, 5.724897, 38.045448], [5.448116, 5.622054, 46.184775], [3.279421, 2.857656, 29.851602], [3.282634, 2.857846, 38.045448], [3.277301, 2.920302, 46.165076], [0.025171, -0.000158, 23.67497], [0.000357, 0.000209, 31.900112], [0.000712, 0.010466, 40.075266], [2.877853, 2.878152, 23.717969], [2.898858, 2.898709, 31.900112], [2.892604, 2.897994, 40.072952], [2.922987, 2.921668, -0.098001], [-0.006497, 0.001686, 27.796974], [0.000357, 0.000209, 35.997003], [0.018066, 0.019007, 44.132861], [2.911681, 2.897864, 27.809673], [2.898857, 2.898709, 35.997003], [2.875079, 2.89768, 44.13145], [2.921222, 5.662507, 25.742547], [2.923184, 5.670717, 33.948557], [2.923736, 5.675385, 42.119168], [5.791075, 2.830341, 25.706077], [5.749986, 2.822683, 33.948557], [5.719772, 2.890965, 42.11693], [2.910218, 0.048159, 21.622449], [2.872794, 0.126694, 29.845059], [2.87453, 0.126701, 38.045448], [2.886128, 0.127172, 46.157378], [0.054922, 2.983677, 29.84042], [0.047729, 2.974735, 38.045448], [-0.036502, 3.072055, 46.240989]]}}, "run_times": ["r²SCAN relaxation of a strained layer in the DFT code, 4 runs (20 atoms): 32 to 70 s each on 16 vCPUs (AMD EPYC, Intel Xeon).", "r²SCAN bands and permittivity of a strained layer in the DFT code, 2 runs (20 atoms): 82 to 179 s each on 16 vCPUs (AMD EPYC, Intel Xeon).", "r²SCAN, HSE06, dielectric-dependent hybrid and spin–orbit levels of a strained layer in the DFT code, 2 runs (20 atoms): 188 to 230 s each on 16 vCPUs (AMD EPYC, Intel Xeon).", "r²SCAN relaxation of the superlattice (120 atoms): 233 s on 16 vCPUs (AMD EPYC)."]}